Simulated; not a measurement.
{"step": "(Cp)* → cyclo[CCHCHCHCH]* + H*", "abbreviations": {"Cp": "cyclopentadienyl, C5H5"}, "face": "TaSi₂(10-12)", "about": "Part of a network of reactions for the thermal atomic layer deposition of TaSi2 on itself. The slab was cut from the crystal at rev-vdW-DF2's lattice (a = 4.800, c = 6.586 Å), and is 7.6 Å thick, with its lowest 52% of atoms held and Si outermost. In rev-vdW-DF2 it had the lowest surface energy of 24 endings of 6 low-index faces that aren't polar, each in its smallest cell, at chemical potentials midway between those of the film's equilibria with its two neighbouring solids. In rev-vdW-DF2's tests of this slab with Cl, CO and an adatom, a finer k-mesh than the energies' moved an energy of adsorption by up to 0.009 eV (0.6%), a wider cell (where the site was the same) by 0.01 eV (0.7%), and more held layers by 0.06 eV (3.8%), where the percentages are of those energies' mean size.", "method": "Plane-wave PAW DFT in our DFT code. rev-vdW-DF2 made the structures and vibrations, from starts that learned potentials proposed, and r²SCAN+rVV10, optB88-vdW and RPBE are single points on those structures. optB88-vdW is close kin to rev-vdW-DF2, so their agreement shows little, and RPBE has no dispersion, so it binds large fragments too weakly. A star marks what is adsorbed. Each fragment is alone in its cell on a clean face, where a film that grows is crowded and rough. Energies are electronic, with no zero-point energy unless they say so. The slab is Ta27Si60, with its lowest 45 atoms held, in a cell of 1.53 nm² by 25 Å, with a dipole correction. Its k-mesh is 2×2 shifted for structures and 3×3 shifted for energies, which are extrapolated from a Gaussian smearing of 0.2 eV. Each energy had a search for lower electronic states. rev-vdW-DF2's also tested for a magnet, and the other methods have spin only where it found one. Wavenumbers are with the slab held still, so by the reduced mass the stretch of a bond to one of its atoms is too low, by up to about half where that atom is much the lighter. Reactants and products are each at their lowest found, and apart, from runs that aren't among those timed here. Atoms count as bonded within 1.22 times the sum of their covalent radii plus 0.1 Å, and hollows of different stacking aren't told apart.", "search": "The learned potential PET-MAD began 18 scans and 40 guesses with the bonds half made, and refined the lowest, which it also tried at 24 other places. Another learned potential climbed from 32 copies of the lowest tops. DFT tried 4 of the lowest paths, and a lower one may exist. Moves between sites and conformers are taken to be faster than the step. One calculator jumped between all these structures, which is the likely cause of any warning on its trajectory's energy.", "known_errors": ["Against 15 barriers of small molecules on Ru, Rh, Ir and NiAl, derived from measurements (three are those of functionals that match molecular beams, one of them RPBE), the mean absolute error was 0.41 eV (46% of the mean size) in rev-vdW-DF2, 0.50 (55%) in r²SCAN+rVV10, 0.35 (39%) in optB88-vdW and 0.16 (18%) in RPBE. On average rev-vdW-DF2 put the 7 from the gas 0.56 eV (77%) too low, the 5 splittings on the surface 0.29 eV (31%) too low and the 3 recombinations 0.28 eV (22%) too high. In rev-vdW-DF2, 29 differences between them of over 0.2 eV (0.87 on average) were 58% off, and 86% had the right sign. So rev-vdW-DF2 missed our pass mark (0.2 eV and 25%, with differences under 50% off and 85% right in sign). RPBE met it. Trends between faces are barely tested. No measured case had a halogen, a precursor or a large ligand, or was on Mo or a silicide.", "A random 162 steps were searched again on PET-MAD alone, about three times as hard and from another seed. In rev-vdW-DF2 its top was over 0.1 eV lower (about 14% of a typical barrier) in 24, and that much higher in 11. Only 10 of the lower ones were converged saddles that lead to the products, and those were at most 0.5 eV lower.", "As a test of the program alone, VASP made r²SCAN+rVV10 single points on the same structures for 1099 steps of smaller fragments without spin. Its barriers differed from our DFT code's by a mean 0.004 eV (0.6% of their mean size), and by at most 0.03."], "outcome": "The top is a saddle that was converged on DFT's forces, with a negative curvature along its mode. DFT relaxations from its two sides gave the structures before and after it. Those could stop at 0.05 eV/Å, so either may be a shelf and no true minimum.", "top_above_the_reactants_eV": {"rev-vdW-DF2": 0.96, "r²SCAN+rVV10": 0.99, "optB88-vdW": 0.98, "RPBE": 0.86, "range": "0.13 eV, 14% of their mean size (0.03 eV without RPBE)"}, "reaction_energy_eV": {"rev-vdW-DF2": -0.27, "r²SCAN+rVV10": -0.31, "optB88-vdW": -0.26, "RPBE": -0.14, "range": "0.17 eV, 69% of their mean size (0.05 eV without RPBE)", "signs": "agree"}, "rates": {"about": "By transition-state theory, at kT/h over the highest in free energy of the top and the two sides, with no tunnelling, diffusion or count of equivalent paths. Where two fragments meet, a constant is per site, and is to be multiplied by both coverages. The adsorbate's atoms vibrate harmonically on a rigid slab, with imaginary modes and those under 50 cm⁻¹ raised to that, which understates the entropy of what is loosely bound.", "°C": [200, 300, 400], "forward": {"rev-vdW-DF2_zero_point_change_to_the_top_eV": -0.16, "rev-vdW-DF2_prefactor_over_the_top_at_300_°C_per_s": "1.8e+13", "log10_rate_constant_per_s": {"rev-vdW-DF2": [4.6, 6.2, 7.3], "r²SCAN+rVV10": [4.3, 5.9, 7.1], "optB88-vdW": [4.4, 6.0, 7.2], "RPBE": [5.7, 7.1, 8.1], "range": [1.4, 1.2, 1.0], "range_without_RPBE": [0.3, 0.3, 0.2]}}, "backward": {"rev-vdW-DF2_zero_point_change_to_the_top_eV": -0.05, "rev-vdW-DF2_prefactor_over_the_top_at_300_°C_per_s": "5.3e+13", "log10_rate_constant_per_s": {"rev-vdW-DF2": [1.1, 3.4, 5.0], "r²SCAN+rVV10": [0.4, 2.8, 4.4], "optB88-vdW": [1.0, 3.3, 4.9], "RPBE": [3.6, 5.4, 6.7], "range": [3.2, 2.6, 2.3], "range_without_RPBE": [0.7, 0.6, 0.6]}}}, "in_rev-vdW-DF2": {"apart": {"(Cp)*": "C to 1 Ta (×2); C to 1 Si", "cyclo[CCHCHCHCH]*": "C to 1 Si and 1 Ta; C to 1 Si; C to 1 Ta", "H*": "H to 1 Si and 1 Ta"}, "along_the_path": {"before": {"eV_against_the_top_on_the_structures_mesh": -0.43, "parting_C5–H6_Å": 1.14, "bonded": "C to 1 Si and 1 Ta; H to 1 Ta"}, "top": {"eV_against_the_top_on_the_structures_mesh": 0.0, "parting_C5–H6_Å": 1.53, "bonded": "C to 1 Si and 1 Ta; H to 1 Ta"}, "after": {"eV_against_the_top_on_the_structures_mesh": -0.7, "parting_C5–H6_Å": 2.63, "bonded": "C to 1 Si and 1 Ta; H to 1 Si and 1 Ta"}}, "at_the_top": {"bonds_to_the_slab_Å": {"C5–Si(s)": [1.88], "C5–Ta(s)": [2.5], "H6–Ta(s)": [1.91]}, "own_bonds_Å": {"C1–C3": 1.37, "C3–C5": 1.49, "C5–C7": 1.47, "C1–C9": 1.44, "C7–C9": 1.37}, "bader_charge_e": -1.0, "bader_charges_e": {"C1": -0.02, "C3": -0.07, "C5": -0.87, "C7": -0.05, "C9": -0.03}, "work_function_eV": {"clean": 4.94, "with_it": 4.73}, "d_band_centre_of_the_bonded_atoms_when_clean_eV": 0.62, "largest_move_of_a_slab_atom_Å": 0.22, "wavenumbers_cm-1": "1000i 47 61 138 184 219 308 559 623 690 716 747 804 832 877 898 968 1024 1059 1106 1128 1264 1370 1403 1456 1519 3106 3113 3126 3136", "structure_Å": "C1 0.00 0.00 3.55; H2 -0.27 -0.52 4.47; C3 -0.46 -0.30 2.30; H4 -1.19 -1.06 2.02; C5 0.16 0.65 1.33; H6 -1.25 1.12 0.98; C7 1.04 1.50 2.16; H8 1.69 2.28 1.76; C9 0.92 1.11 3.46; H10 1.45 1.55 4.31; Ta(s) -0.71 1.68 -0.76; Si(s) 0.88 -0.33 -0.10"}}, "run_times": ["a search for a fragment's poses with the learned potential PET-MAD (97 atoms): 588 s on 16 vCPUs (AMD EPYC).", "a search for a step's saddles with the learned potential PET-MAD (97 atoms): 1,357 s on 16 vCPUs (AMD EPYC).", "rev-vdW-DF2 search for a saddle and its ends in our DFT code, with the learned potential PET-MAD choosing the steps, 2 runs (97 atoms): 1,027 to 2,050 s each on 16 vCPUs (AMD EPYC, Intel Xeon).", "rev-vdW-DF2 relaxation of a slab in our DFT code (87 atoms): 36 s on 16 vCPUs (AMD EPYC).", "rev-vdW-DF2 single point on a slab in our DFT code, with a search for lower electronic states, 3 runs (87 to 97 atoms): 24 to 328 s each on 16 vCPUs (AMD EPYC).", "r²SCAN+rVV10 single point on a slab in our DFT code, with a search for lower electronic states, 2 runs (87 to 97 atoms): 135 to 335 s each on 16 vCPUs (AMD EPYC, Intel Xeon).", "optB88-vdW single point on a slab in our DFT code, with a search for lower electronic states, 2 runs (87 to 97 atoms): 43 to 146 s each on 16 vCPUs (AMD EPYC, Intel Xeon).", "RPBE single point on a slab in our DFT code, with a search for lower electronic states, 2 runs (87 to 97 atoms): 48 to 69 s each on 16 vCPUs (AMD EPYC).", "searches for saddles and their ends with a learned potential, and not DFT (97 atoms): 26 s on one shared H100.", "rev-vdW-DF2 force constants of an adsorbate by finite differences in our DFT code, 2 runs (97 atoms): 561 to 1,331 s each on 16 vCPUs (AMD EPYC, Intel Xeon)."]}